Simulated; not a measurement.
{"formula": "C32H34N4O2", "space_group": "P-1", "property": "Bader charges", "method": {"name": "r²SCAN+rVV10, with Bader's analysis of the density", "program": "our DFT code", "known_error": "In our tests on over 100 crystals, our DFT code's and VASP's mean charges of an element differed by 0.01 e in the median, and by about 0.3 e at most, in perchlorates, where our DFT code's match a calculation with all the electrons."}, "notes": ["Sites are numbered by element in the order of the structure's list, and are given only where an element's atoms differ by 0.05 e or more.", "A Bader charge is not an oxidation state: in a salt it's usually smaller, and in an alloy it also counts how the atoms share the space.", "Our own script averages the atoms' charges, and gives any maximum of the density on a bond between two like atoms of a non-metal or metalloid to those atoms.", "The remaining notes are on the crystal's structure and ground state.", "r²SCAN+rVV10 can choose the wrong magnetic order, or give one to a crystal that really has none."], "caution": "The crystal's structure or ground state is in some doubt; see the notes after the results.", "structure": {"cell": {"a": 5.807, "b": 6.275, "c": 18.365, "alpha": 89.87, "beta": 90.29, "gamma": 80.27}, "sites": [["C", "2i", 0.0093, 0.4594, 0.364], ["C", "2i", 0.01, 0.1743, 0.5917], ["C", "2i", 0.0355, 0.6992, 0.1026], ["C", "2i", 0.0931, 0.6577, 0.3623], ["C", "2i", 0.1732, 0.5679, 0.5914], ["C", "2i", 0.1941, 0.2016, 0.5473], ["C", "2i", 0.2295, 0.2323, 0.8982], ["C", "2i", 0.2667, 0.6916, 0.3124], ["C", "2i", 0.2781, 0.3982, 0.5467], ["C", "2i", 0.3255, 0.2562, 0.9749], ["C", "2i", 0.3035, 0.897, 0.7423], ["C", "2i", 0.3459, 0.351, 0.8428], ["C", "2i", 0.3288, 0.1579, 0.1818], ["C", "2i", 0.4032, 0.7237, 0.2652], ["C", "2i", 0.4355, 0.9855, 0.8043], ["C", "2i", 0.4585, 0.2205, 0.7917], ["H", "2i", 0.0549, 0.9777, 0.4075], ["H", "2i", 0.0894, 0.3297, 0.3289], ["H", "2i", 0.0779, 0.5292, 0.0875], ["H", "2i", 0.107, 0.7193, 0.1567], ["H", "2i", 0.1138, 0.7955, 0.0631], ["H", "2i", 0.1324, 0.9971, 0.7343], ["H", "2i", 0.2345, 0.1684, 0.0137], ["H", "2i", 0.2408, 0.7183, 0.5906], ["H", "2i", 0.2232, 0.1663, 0.231], ["H", "2i", 0.2948, 0.4272, 0.9894], ["H", "2i", 0.2778, 0.0713, 0.5128], ["H", "2i", 0.2322, 0.0948, 0.138], ["H", "2i", 0.2813, 0.7311, 0.7536], ["H", "2i", 0.3362, 0.5242, 0.8474], ["H", "2i", 0.3537, 0.3213, 0.1677], ["H", "2i", 0.4032, 0.8981, 0.6921], ["H", "2i", 0.5125, 0.196, 0.9784], ["O", "2i", 0.2216, 0.8482, 0.9013], ["N", "2i", 0.294, 0.0073, 0.8717], ["N", "2i", 0.4661, 0.4094, 0.5005]], "relaxed_in": "r²SCAN+rVV10", "starting_structure": "a measured one from the Crystallography Open Database"}, "values": {"mean_charges_e": {"C": 0.04, "H": 0.04, "O": -0.55, "N": -0.44}, "charges_of_unlike_sites_e": {"C1": -0.01, "C2": -0.01, "C3": -0.03, "C4": 0.1, "C5": -0.02, "C6": -0.03, "C7": 0.36, "C8": -0.19, "C9": 0.41, "C10": -0.03, "C11": -0.02, "C12": -0.05, "C13": -0.02, "C14": -0.2, "C15": 0.36, "C16": 0.06, "H1": 0.06, "H2": 0.05, "H3": 0.03, "H4": 0.03, "H5": 0.03, "H6": 0.02, "H7": 0.03, "H8": 0.09, "H9": 0.01, "H10": 0.03, "H11": 0.08, "H12": 0.04, "H13": 0.03, "H14": 0.13, "H15": 0.03, "H16": 0.02, "H17": 0.03, "N1": -0.34, "N2": -0.54}, "mean_basin_volumes_Å3": {"C": 10.3, "H": 6.7, "O": 17.6, "N": 11.6}}, "ground_state": {"method": "r²SCAN+rVV10", "program": "our DFT code", "energy_above_hull_meV_per_atom": 281, "magnetic_order": "antiferromagnetic", "kind_of_order_is_decided_in_this_method": false}, "notes_on_the_results": {"notes": ["The basins leave out 3% of the cell, where the density is under 0.001 electrons per bohr³.", "The remaining notes are on the crystal's structure and ground state.", "Its volume ends 6% smaller than in the measured structure from which it began. The calculation leaves out thermal and zero-point expansion.", "The magnetic order is undecided, since the lowest states are too close to rank with confidence.", "Where a spin is spread over several atoms, as here, the gap in r²SCAN+rVV10 was typically about half of HSE06's in our tests."]}, "run_times": {"this_property": ["Our DFT code, r²SCAN+rVV10 single point with Bader charges (72 atoms, 60 k-points, spin-polarised): 3.1 min on 16 vCPUs (AMD EPYC)."]}}